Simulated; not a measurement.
{"formula": "C14H15N5S", "space_group": "P-1", "property": "relaxed structure and formation energy", "method": {"name": "r²SCAN+rVV10", "program": "dft", "known_error": "On molecular and organic crystals with hydrogen in our tests, none with a Hubbard U, it put 14 formation energies 0.1 eV per atom below their measured enthalpies, and made volumes 5% too small, on average. Its competing phases and elements may have used any of our builds. Put on one zero, their energies agreed within 0.13 meV per atom in nine of ten, but about one magnetic run in fifty ended in another state."}, "notes": ["The hull is built from a list of measured and predicted phases of these elements, in the same method. Most of those were relaxed by a learned potential and then loosely by DFT, which in a few left the potential's cell as it was.", "The formation energy leaves out zero-point energy, which matters with so much hydrogen.", "The cohesive energy is relative to free atoms, and not to free molecules.", "An organic compound can lie far above the hull and still keep, since its bonds change only over high barriers.", "The groups are judged by their atoms' distances, and leave out bonds to metals.", "A label such as C1 counts that element's sites, in the structure's order.", "The formation energy is relative to graphite, H₂ molecules, N₂ molecules and orthorhombic S₈.", "Our list of phases has no other structure of this formula, so none was compared."], "caution": "Some of these results are doubtful; see the notes after them.", "structure": {"cell": {"a": 7.944, "b": 7.956, "c": 10.366, "alpha": 93.88, "beta": 94.86, "gamma": 94.54}, "sites": [["C", "2i", -0.0031, 0.2395, 0.0097], ["C", "2i", 0.0368, 0.5681, 0.2958], ["C", "2i", 0.0575, 0.6304, 0.1762], ["C", "2i", 0.0651, 0.2788, 0.8894], ["C", "2i", 0.1085, 0.3942, 0.6459], ["C", "2i", 0.1651, 0.6995, 0.992], ["C", "2i", 0.2098, 0.2422, 0.8289], ["C", "2i", 0.2289, 0.2993, 0.7064], ["C", "2i", 0.2541, 0.0344, 0.2198], ["C", "2i", 0.2894, 0.7205, 0.8956], ["C", "2i", 0.2863, 0.8312, 0.5488], ["C", "2i", 0.2914, 0.9051, 0.4206], ["C", "2i", 0.3475, 0.5413, 0.1385], ["C", "2i", 0.4192, 0.7054, 0.5687], ["H", "2i", 0.1302, 0.4939, 0.342], ["H", "2i", 0.1286, 0.4392, 0.5516], ["H", "2i", 0.1588, 0.7705, 0.5552], ["H", "2i", 0.2332, 0.7847, 0.8153], ["H", "2i", 0.3033, 0.168, 0.8747], ["H", "2i", 0.3259, 0.5979, 0.8587], ["H", "2i", 0.3052, 0.9341, 0.6257], ["H", "2i", 0.3399, 0.2689, 0.6582], ["H", "2i", 0.3332, 0.4066, 0.107], ["H", "2i", 0.3749, 0.5584, 0.2435], ["H", "2i", 0.4037, 0.7974, 0.9382], ["H", "2i", 0.3995, 0.6013, 0.4932], ["H", "2i", 0.4121, 0.6527, 0.6625], ["H", "2i", 0.4532, 0.6039, 0.0951], ["H", "2i", 0.4534, 0.2346, 0.4358], ["N", "2i", 0.057, 0.1633, 0.1135], ["N", "2i", 0.1947, 0.6206, 0.1015], ["N", "2i", 0.2061, 0.1114, 0.1104], ["N", "2i", 0.3918, 0.954, 0.2304], ["N", "2i", 0.4108, 0.8792, 0.344], ["S", "2i", 0.1378, 0.0268, 0.3569]], "relaxed_in": "r²SCAN+rVV10", "before_relaxation": {"source": "a measured one from the Crystallography Open Database", "space_group": "P-1", "cell": {"a": 8.188, "b": 8.236, "c": 10.534, "alpha": 92.56, "beta": 96.66, "gamma": 92.31}, "sites": [["C", "2i", 0.0004, 0.2407, 0.0072], ["C", "2i", 0.0314, 0.5748, 0.2975], ["C", "2i", 0.0512, 0.6318, 0.1785], ["C", "2i", 0.0666, 0.276, 0.8901], ["C", "2i", 0.1092, 0.3841, 0.6504], ["C", "2i", 0.1548, 0.6941, 0.9976], ["C", "2i", 0.2084, 0.2372, 0.8346], ["C", "2i", 0.226, 0.2909, 0.7149], ["C", "2i", 0.2502, 0.0239, 0.2204], ["C", "2i", 0.2752, 0.7097, 0.9048], ["C", "2i", 0.2907, 0.8352, 0.5502], ["C", "2i", 0.2927, 0.9013, 0.4202], ["C", "2i", 0.3324, 0.5308, 0.1482], ["C", "2i", 0.4208, 0.7107, 0.5797], ["H", "2i", 0.1095, 0.5116, 0.3405], ["H", "2i", 0.126, 0.4198, 0.5702], ["H", "2i", 0.1829, 0.7848, 0.556], ["H", "2i", 0.2273, 0.7648, 0.8321], ["H", "2i", 0.2888, 0.1765, 0.8776], ["H", "2i", 0.3053, 0.6034, 0.8774], ["H", "2i", 0.3088, 0.9245, 0.6141], ["H", "2i", 0.3185, 0.2639, 0.6764], ["H", "2i", 0.3181, 0.4187, 0.1185], ["H", "2i", 0.3529, 0.5376, 0.2399], ["H", "2i", 0.3714, 0.7709, 0.9444], ["H", "2i", 0.4011, 0.6198, 0.5187], ["H", "2i", 0.4153, 0.6739, 0.6643], ["H", "2i", 0.4241, 0.5805, 0.113], ["H", "2i", 0.472, 0.2401, 0.4255], ["N", "2i", 0.0592, 0.1599, 0.1121], ["N", "2i", 0.1839, 0.6154, 0.1075], ["N", "2i", 0.2026, 0.1032, 0.1085], ["N", "2i", 0.3836, 0.9425, 0.2315], ["N", "2i", 0.4068, 0.8702, 0.3482], ["S", "2i", 0.142, 0.0222, 0.3525]]}}, "values": {"formation_energy_eV_per_atom": 0.014, "energy_above_hull_meV_per_atom": 232, "cohesive_energy_eV_per_atom": 4.84, "band_gap_eV": 1.63, "gap_is_direct": false, "least_direct_gap_eV": 1.72, "density_g_per_cm3": 1.46, "volume_Å3_per_atom": 9.27, "magnetic_order": "none", "covalent_groups_of_non_metals_per_formula_unit": {"C14H15N5S": 1}, "dimensions_of_bonding": 0, "is_polar": false, "nearest_neighbours_Å": {"C–H": 1.08, "N–N": 1.29, "C–N": 1.31, "C–C": 1.38, "C–S": 1.73}, "neighbours": {"C1, C3 and C6": "1 N at 1.34 to 1.39 Å and 2 C at 1.38 to 1.47 Å", "C2, C5, C7 and C8": "1 H at 1.08 to 1.09 Å and 2 C at 1.38 to 1.40 Å (C–C–C 117 to 121°)", "C4": "3 C (1 at 1.40, 1 at 1.41 and 1 at 1.45 Å)", "C9": "2 N at 1.31 and 1.37 Å (122° apart) and 1 S at 1.76 Å", "C10 and C14": "3 H at 1.09 to 1.10 Å and 1 C at 1.47 to 1.52 Å", "C11": "2 H at 1.10 Å (106° apart) and 2 C at 1.49 and 1.52 Å (C–C–C 112°)", "C12": "1 N at 1.31 Å, 1 C at 1.49 Å (N–C–C 123°) and 1 S at 1.73 Å", "C13": "3 H at 1.09 Å and 1 N at 1.45 Å", "H1, H2, H3, H4, H5, H6, H7, H8, H9, H10, H11, H12, H13, H14 and H15": "1 C at 1.08 to 1.10 Å", "N1, N3, N4 and N5": "1 N at 1.29 to 1.36 Å and 1 C at 1.31 to 1.37 Å (N–N–C 112 to 117°)", "N2": "3 C (1 at 1.35, 1 at 1.39 and 1 at 1.45 Å)", "S": "2 C at 1.73 and 1.76 Å (86° apart)"}, "lowest_mixture_of_other_formulas": [{"formula": "C", "share_of_atoms": 0.386}, {"formula": "(NH4)2S", "space_group": "Fm-3m", "share_of_atoms": 0.314, "formation_energy_eV_per_atom": -0.377, "structure_is_from": "OQMD"}, {"formula": "NH3", "space_group": "P2_13", "share_of_atoms": 0.229, "formation_energy_eV_per_atom": -0.365, "structure_is_from": "the Materials Project"}, {"formula": "C3H6N6", "space_group": "P2_1/c", "share_of_atoms": 0.071, "formation_energy_eV_per_atom": -0.23}], "energy_above_that_mixture_meV_per_atom": 232}, "measured": ["Measured at 294 K: a = 8.188 Å, b = 8.236 Å, c = 10.534 Å, α = 92.56°, β = 96.66° and γ = 92.31° (Acta Crystallographica E, 2007; COD 2213500). The relaxed volume is 7.8% smaller. In the measured cell, the relaxed fractional coordinates put every atom but H within 0.19 Å of its measured place, and every H within 0.38 Å. A measured place of H is often rough, above all where it was found with X-rays, which hardly see H and put it too near the atom that it is bonded to."], "notes_on_the_results": {"notes": ["DFT reaches this structure both by itself and after a learned potential has taken the relaxation's first steps. No distortion of lower symmetry was looked for, except any that an order of spins or orbitals brings, so the crystal may be unstable against one.", "Its volume ends 8% smaller than in the measured structure from which it began. The calculation leaves out thermal and zero-point expansion.", "The strongest bonds, judged by their lengths, form separate C₁₄H₁₅N₅S groups, and the shortest contact between those is H–H at 2.24 Å. Between atoms other than H it is N–N at 3.13 Å.", "No moments survive from a start with parallel spins.", "The band gap is indirect, from the zone-boundary point k = (0.5, 0, 0) to Γ. The least direct gap lies at a point near k = (−0.46, 0.04, 0.21). Here k is in the reciprocal axes of the conventional cell.", "In our tests on crystals of molecules, so narrow a gap in r²SCAN+rVV10 was typically 25 to 40% narrower than HSE06's, which may itself be too narrow."]}, "run_times": {"relaxation_and_ground_state": ["The learned potential PET-MAD, first guess at the structure, which DFT may not use (70 atoms): 38 s on 4 vCPUs (Intel Xeon).", "r²SCAN+rVV10 single point, 2 runs (70 atoms, spin-polarised): 11 s (12 k-points) and 23 s (18 k-points) on 16 vCPUs (Intel Xeon).", "r²SCAN+rVV10 relaxation, 4 runs (70 atoms): from 16 s (18 k-points, 2 steps) to 41 s (12 k-points, 14 steps) on 16 vCPUs, summing to 1.8 min.", "r²SCAN+rVV10 single point with band energies, 2 runs (70 atoms, 18 k-points): 22 s (bands at 81 k-points) and 32 s (bands at 52 k-points) on 16 vCPUs.", "Together these used 54 vCPU-minutes."]}}